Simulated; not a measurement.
{"formula": "Ti4C3N", "space_group": "Pm-3m", "property": "relaxed structure and formation energy", "method": {"name": "r²SCAN", "program": "dft", "known_error": "On alloys and other crystals with few anions or none in our tests, it missed measured formation enthalpies by 0.05 eV per atom and volumes by 1.5% on average. Its competing phases and elements may have used one too. Put on one zero, their energies agreed within 0.13 meV per atom in nine of ten, but about one magnetic run in fifty ended in another state."}, "notes": ["A learned potential took the relaxation's first steps, and DFT finished it. No distortion of lower symmetry was looked for, except any that an order of spins or orbitals brings, so the crystal may be unstable against one.", "The hull is built from a list of measured and predicted phases of these elements, in the same method. Most of those were relaxed by a learned potential and then loosely by DFT, which in a few left the potential's cell as it was.", "In our tests the cohesive energies of 22 transition metals missed by 0.4 eV per atom on average, and a compound carries its elements' errors in proportion.", "The states at the Fermi level are averaged over about 0.1 eV.", "A label such as Ti1 counts that element's sites, in the structure's order.", "The formation energy is relative to ω-Ti (lower in r²SCAN than its usual form), graphite and N₂ molecules."], "structure": {"cell": {"a": 4.301}, "sites": [["Ti", "1a", 0, 0, 0], ["Ti", "3c", 0, 0.5, 0.5], ["C", "3d", 0.5, 0, 0], ["N", "1b", 0.5, 0.5, 0.5]], "relaxed_in": "r²SCAN", "before_relaxation": {"source": "a calculated one from the Alexandria database", "space_group": "Pm-3m", "cell": {"a": 4.313}, "sites": [["Ti", "1a", 0, 0, 0], ["Ti", "3c", 0, 0.5, 0.5], ["C", "3d", 0.5, 0, 0], ["N", "1b", 0.5, 0.5, 0.5]]}}, "values": {"formation_energy_eV_per_atom": -1.257, "energy_above_hull_meV_per_atom": 0, "cohesive_energy_eV_per_atom": 7.05, "band_gap_eV": 0.0, "states_at_fermi_level_per_eV_per_atom": 0.21, "unenhanced_sommerfeld_coefficient_mJ_per_K2_per_mol_of_atoms": 0.5, "density_g_per_cm3": 5.04, "volume_Å3_per_atom": 9.95, "magnetic_order": "none", "dimensions_of_bonding": 3, "is_polar": false, "nearest_neighbours_Å": {"Ti–C": 2.15, "Ti–N": 2.15}, "neighbours": {"Ti1": "6 C at 2.15 Å and 12 Ti at 3.04 Å [TiC₆ octahedron]", "Ti2": "4 C at 2.15 Å, 2 N at 2.15 Å and 12 Ti at 3.04 Å [TiC₄N₂ octahedron]", "C": "6 Ti at 2.15 Å", "N": "6 Ti at 2.15 Å"}, "lowest_mixture_of_other_formulas": [{"formula": "Ti5C4N", "space_group": "Immm", "share_of_atoms": 0.625, "formation_energy_eV_per_atom": -1.203, "structure_is_from": "Alexandria"}, {"formula": "Ti3C2N", "space_group": "Immm", "share_of_atoms": 0.375, "formation_energy_eV_per_atom": -1.342, "structure_is_from": "Alexandria"}], "energy_above_that_mixture_meV_per_atom": -2}, "notes_on_the_results": {"notes": ["Another structure of this formula, one from the Materials Project in space group R-3m, lies 8 meV per atom above the crystal.", "No lower state came from starting with parallel spins."]}, "run_times": {"relaxation_and_ground_state": ["The learned potential PET-MAD, first guess at the structure, which DFT may not use (8 atoms): 10 s on 4 vCPUs (AMD EPYC).", "r²SCAN single point, 5 runs (8 atoms): from 5 s (500 k-points, light settings) to 7 s (1,024 k-points) on 4 vCPUs (AMD EPYC), summing to 31 s.", "r²SCAN relaxation (8 atoms, 500 k-points, 5 steps): 7 s on 4 vCPUs (AMD EPYC).", "r²SCAN single point with band energies (8 atoms, 9×9×9 k-mesh, bands at 118 k-points): 8 s on 4 vCPUs (AMD EPYC).", "Together these used 3.7 vCPU-minutes."]}}